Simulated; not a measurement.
{"formula": "Hf2FeCo", "space_group": "P4/mmm", "property": "relaxed structure and formation energy", "method": {"name": "r²SCAN", "program": "our DFT code", "known_error": "On magnetic metals in our tests, it missed measured formation enthalpies by 0.08 eV per atom and volumes by 2% on average. Its competing phases and elements may have used any of our builds. Put on one zero, their energies agreed within 0.13 meV per atom in nine of ten, but about one magnetic run in fifty ended in another state."}, "notes": ["A learned potential took the relaxation's first steps, and DFT finished it. No distortion of lower symmetry was looked for, except any that an order of spins or orbitals brings, so the crystal may be unstable against one.", "The values with spin–orbit coupling rest on a further run, with no atom moved and the spins started along c. All the others leave it out. In our tests on six compounds, our DFT code and VASP differed by 0.01 eV per atom on average in the coupling's effect on the formation energy.", "The hull is built from a list of measured and predicted phases of these elements, in the same method. Most of those were relaxed by a learned potential and then loosely by DFT, which in a few left the potential's cell as it was.", "In our tests the cohesive energies of 22 transition metals missed by 0.4 eV per atom on average, and a compound carries its elements' errors in proportion.", "The states at the Fermi level are averaged over about 0.1 eV.", "The formation energy is relative to hcp Hf, ferromagnetic bcc Fe and ferromagnetic fcc Co (lower in r²SCAN than its usual form).", "r²SCAN puts the magnetic metals Cr, Fe and Co too low in energy beside many of their compounds, so one that has been made can seem unstable, most of all where that element is among its competing phases. In our tests, the formation energies of CoSb, Co₂P, Zr₂Co, HfCo₂, FeGe, FeSi and Cr₃Si lay about 0.1 to 0.2 eV per atom above measured ones, but those of Pt's alloys with Cr or Fe (CrPt₃, FePt, FePt₃ and Fe₃Pt) lay about as far below.", "r²SCAN can give a metal moments that are too large, or that the real one lacks, and can choose the wrong order."], "structure": {"cell": {"a": 3.152, "c": 6.315}, "sites": [["Hf", "2g", 0, 0, 0.2465], ["Fe", "1c", 0.5, 0.5, 0], ["Co", "1d", 0.5, 0.5, 0.5]], "relaxed_in": "r²SCAN", "before_relaxation": {"source": "a calculated one from the Alexandria database", "space_group": "P4/mmm", "cell": {"a": 3.152, "c": 6.258}, "sites": [["Hf", "2g", 0, 0, 0.2482], ["Fe", "1c", 0.5, 0.5, 0], ["Co", "1d", 0.5, 0.5, 0.5]]}}, "values": {"formation_energy_eV_per_atom": -0.273, "energy_above_hull_meV_per_atom": 29, "cohesive_energy_eV_per_atom": 5.8, "band_gap_eV": 0.0, "states_at_fermi_level_per_eV_per_atom": 0.42, "unenhanced_sommerfeld_coefficient_mJ_per_K2_per_mol_of_atoms": 1.0, "density_g_per_cm3": 12.49, "volume_Å3_per_atom": 15.69, "magnetic_order": "ferromagnetic", "kind_of_order_is_decided_in_this_method": true, "net_moment_μB_per_formula_unit": 1.16, "formation_energy_with_spin_orbit_eV_per_atom": -0.285, "band_gap_with_spin_orbit_eV": 0.0, "states_at_fermi_level_with_spin_orbit_per_eV_per_atom": 0.42, "dimensions_of_bonding": 3, "is_polar": false, "nearest_neighbours_Å": {"Hf–Fe": 2.72, "Hf–Co": 2.74}, "neighbours": {"Hf": "4 Fe at 2.72 Å, 4 Co at 2.74 Å and 6 Hf (1 at 3.11, 4 at 3.15 and 1 at 3.20 Å)", "Fe": "8 Hf at 2.72 Å, 4 Fe at 3.15 Å and 2 Co at 3.16 Å", "Co": "8 Hf at 2.74 Å, 4 Co at 3.15 Å and 2 Fe at 3.16 Å"}, "lowest_mixture_of_other_formulas": [{"formula": "HfCo", "space_group": "Pm-3m", "share_of_atoms": 0.5, "formation_energy_eV_per_atom": -0.412, "structure_is_from": "the Materials Project"}, {"formula": "HfFe2", "space_group": "Fd-3m", "share_of_atoms": 0.375, "formation_energy_eV_per_atom": -0.256, "structure_is_from": "the Materials Project"}, {"formula": "Hf", "share_of_atoms": 0.125}], "energy_above_that_mixture_meV_per_atom": 29}, "notes_on_the_results": {"notes": ["Another structure of this formula, one built by analogy with a form of Hf₂FeRh, in space group Fm-3m, lies 5 meV per atom below the crystal. That structure has a formation energy of −0.278 eV per atom and 15.7 Å³ per atom, and is listed with 4 atoms in its primitive cell. On its own mesh of k-points, that structure's gap is zero in r²SCAN."]}, "run_times": {"relaxation_and_ground_state": ["The learned potential PET-OMat, first guess at the structure, which DFT may not use (4 atoms): 9 s on 4 vCPUs (AMD EPYC).", "Our DFT code, r²SCAN single point, 18 runs: from 6 s (4 atoms, 150 k-points, spin-polarised) to 36 s (16 atoms, 128 k-points, spin-polarised, light settings) on 4 vCPUs (AMD EPYC), summing to 5.6 min.", "Our DFT code, r²SCAN single point, 3 runs (spin-polarised): from 21 s (16 atoms, 128 k-points, light settings) to 1.9 min (16 atoms, 864 k-points) on 16 vCPUs (AMD EPYC), summing to 3.2 min.", "Our DFT code, r²SCAN relaxation, 2 runs (4 atoms, spin-polarised): 20 s (576 k-points, 6 steps) and 20 s (512 k-points, 7 steps) on 4 vCPUs (AMD EPYC).", "Our DFT code, r²SCAN relaxation, 8 runs (spin-polarised): from 18 s (8 atoms, 288 k-points, 7 steps) to 2.2 min (16 atoms, 864 k-points, 4 steps) on 16 vCPUs (AMD EPYC), summing to 6.4 min.", "Our DFT code, r²SCAN single point (4 atoms, 432 k-points, spin-polarised, light settings): 19 s on 4 vCPUs (AMD EPYC).", "Our DFT code, r²SCAN single point with band energies (4 atoms, 3,456 k-points, bands at 306 k-points, spin-polarised): 29 s on 16 vCPUs (AMD EPYC).", "Our DFT code, r²SCAN single point with density of states (4 atoms, 2,250 k-points, spin-polarised): 36 s on 4 vCPUs (AMD EPYC).", "Our DFT code, r²SCAN+SOC single point with density of states (4 atoms, 2,250 k-points): 30 s on 16 vCPUs (AMD EPYC).", "Together these used 3.3 vCPU-hours."]}}